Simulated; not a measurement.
{"formula": "CsH2TeCl8", "space_group": "P-1", "property": "relaxed structure and formation energy", "method": {"name": "r²SCAN+rVV10", "program": "dft"}, "notes": ["The values with spin–orbit coupling rest on a further run, with no atom moved. All the others leave it out.", "The hull is built from a list of measured and predicted phases of these elements, in the same method. Most of those were relaxed by a learned potential and then loosely by DFT, which in a few left the potential's cell as it was.", "The states at the Fermi level are averaged over about 0.1 eV.", "A label such as Cl1 counts that element's sites, in the structure's order.", "The formation energy is relative to bcc Cs, H₂ molecules, trigonal Te and Cl₂ molecules.", "Our list of phases has no other structure of this formula, so none was compared."], "caution": "Some of these results are doubtful; see the notes after them.", "values": {"formation_energy_eV_per_atom": -0.97, "energy_above_hull_meV_per_atom": 31, "cohesive_energy_eV_per_atom": 2.51, "band_gap_eV": 0.0, "states_at_fermi_level_per_eV_per_atom": 0.7, "unenhanced_sommerfeld_coefficient_mJ_per_K2_per_mol_of_atoms": 1.65, "density_g_per_cm3": 2.95, "volume_Å3_per_atom": 25.63, "magnetic_order": "none", "formation_energy_with_spin_orbit_eV_per_atom": -0.965, "band_gap_with_spin_orbit_eV": 0.0, "states_at_fermi_level_with_spin_orbit_per_eV_per_atom": 0.7, "dimensions_of_bonding": 3, "is_polar": false, "nearest_neighbours_Å": {"H–Cl": 1.3, "Te–Cl": 2.44, "Cs–Cl": 3.59}, "neighbours": {"Cs": "12 Cl at 3.59 to 3.77 Å [CsCl₁₂ cuboctahedron]", "H": "1 Cl at 1.30 Å, facing 1 Cl at 2.25 Å (Cl–H···Cl 169°)", "Te": "6 Cl (2 at 2.44, 2 at 2.46 and 2 at 2.48 Å) [TeCl₆ octahedron]", "Cl1": "1 Te at 2.46 Å and 2 Cs at 3.59 and 3.77 Å", "Cl2": "1 Te at 2.44 Å and 1 Cs at 3.60 Å", "Cl3": "1 H at 2.25 Å (bonded to another atom), 1 Te at 2.48 Å and 1 Cs at 3.68 Å", "Cl4": "1 H at 1.30 Å and 2 Cs at 3.59 and 3.65 Å (Cs–Cl–Cs 121°)"}, "lowest_mixture_of_other_formulas": [{"formula": "Cs2TeCl6", "space_group": "Fm-3m", "share_of_atoms": 0.375, "formation_energy_eV_per_atom": -1.615, "structure_is_from": "the Materials Project"}, {"formula": "HCl", "space_group": "Cmc2_1", "share_of_atoms": 0.333, "formation_energy_eV_per_atom": -0.632, "structure_is_from": "the Materials Project"}, {"formula": "TeCl4", "space_group": "C2/c", "share_of_atoms": 0.208, "formation_energy_eV_per_atom": -0.803, "structure_is_from": "the Materials Project"}, {"formula": "Cl2", "space_group": "Cmce", "share_of_atoms": 0.083, "formation_energy_eV_per_atom": -0.207, "structure_is_from": "the Materials Project"}], "energy_above_that_mixture_meV_per_atom": 31}, "structure": {"cell": {"a": 6.29, "b": 6.414, "c": 8.906, "alpha": 60.53, "beta": 91.04, "gamma": 81.47}, "sites": [["Cs", "1a", 0, 0, 0], ["H", "2i", 0.6061, 0.5414, 0.2716], ["Te", "1b", 0, 0, 0.5], ["Cl", "2i", 0.1032, 0.3151, 0.2264], ["Cl", "2i", 0.311, 0.0149, 0.6607], ["Cl", "2i", 0.223, 0.6842, 0.4578], ["Cl", "2i", 0.4538, 0.3259, 0.894]], "relaxed_in": "r²SCAN+rVV10", "before_relaxation": {"source": "a calculated one from the Alexandria database", "space_group": "P-1", "cell": {"a": 6.905, "b": 6.972, "c": 9.749, "alpha": 71.67, "beta": 74.35, "gamma": 69.14}, "sites": [["Cs", "1a", 0, 0, 0], ["H", "2i", 0.4557, 0.6886, 0.2504], ["Te", "1b", 0, 0, 0.5], ["Cl", "2i", 0.1365, 0.1969, 0.2537], ["Cl", "2i", 0.1702, 0.1528, 0.6142], ["Cl", "2i", 0.3227, 0.6934, 0.4873], ["Cl", "2i", 0.471, 0.3141, 0.888]]}}, "notes_on_the_results": {"notes": ["DFT reaches this structure both by itself and after a learned potential has taken the relaxation's first steps. No distortion of lower symmetry was looked for, except any that an order of spins or orbitals brings, so the crystal may be unstable against one.", "The crystal's relaxation moved far from the starting structure.", "The crystal's strongest bonds, judged by their lengths, formed layers before its relaxation, and now form a three-dimensional network. A bond that joins them, Cs–Cl, has shortened from 4.99 to 3.59 Å.", "No moments survive from a start with parallel spins.", "Its Fermi level lies about 0.2 eV above a gap of about 0.9 eV, with 1 electron between them for every 12 atoms, and about 0.1 eV below a gap of about 3.2 eV, with 1 hole between them for every 12 atoms.", "By the formula's charges, its Te has a partly filled s shell, so in the real crystal those ions may split into two valences and open a gap. In our tests BaBiO₃, SrBiO₃ and BiO₂ were metals with one Bi site, but had gaps in lower forms with two."], "on_the_method": {"known_error": "On compounds with a large volume per atom in our tests, it missed measured formation enthalpies by 0.06 eV per atom and volumes by 1.7% on average. Its competing phases and elements may have used any of our builds. Put on one zero, their energies agreed within 0.13 meV per atom in nine of ten, but about one magnetic run in fifty ended in another state."}}, "run_times": {"relaxation_and_ground_state": ["The learned potential PET-MAD, first guess at the structure, which DFT may not use (12 atoms): 12 s on 4 vCPUs (Intel Xeon).", "r²SCAN+rVV10 single point, 5 runs (12 atoms): from 7 s (72 k-points, light settings) to 30 s (288 k-points) on 16 vCPUs (Intel Xeon), summing to 77 s.", "r²SCAN+rVV10 relaxation, 4 runs (12 atoms): from 10 s (60 k-points, 2 steps) to 92 s (120 k-points, 20 steps) on 16 vCPUs (Intel Xeon), summing to 2.3 min.", "r²SCAN+rVV10 single point with band energies (12 atoms, 168 k-points, bands at 394 k-points): 34 s on 16 vCPUs (Intel Xeon).", "r²SCAN+rVV10 single point with density of states (12 atoms, 75 k-points, 600-point k-mesh for the density of states): 10 s on 16 vCPUs (Intel Xeon).", "r²SCAN+rVV10+SOC single point with density of states (12 atoms, 75 k-points, 600-point k-mesh for the density of states): 69 s on 16 vCPUs (Intel Xeon).", "Together these used 89 vCPU-minutes."]}}